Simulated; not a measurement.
{"material": "amorphous La₅₉Al₂₂Si₁₉ oxide", "family": "silicate, aluminate and oxynitride glasses", "design": {"Al": 22, "Mg": 0, "Sr": 0, "La": 59, "Y": 0, "Sc": 0, "Ta": 0, "Ti": 0, "nitrogen": 0}, "nominal_atomic_percent": {"La": 22.74, "Al": 8.48, "Si": 7.32, "O": 61.46}, "method": "A learned potential (a NEP fitted to r²SCAN) cooled 16 melts of about 399 atoms from 3390 K at 7 K/ps in LAMMPS. Anions were kept from pairing in the melts, and any percentage of N in the name is of the anions. The densities and neighbours are the potential's, at 300 K, over the 16 that stayed amorphous. The mean coordination counts the anions around a cation, which lie within 2.4 Å of Al, 3.2 Å of La and 2.1 Å of Si. The neighbours are counted in the same way. The rest are means over small cells, which the potential quenched faster. r²SCAN in the DFT code relaxed the atoms without spin, in a cell whose volume the potential had set, and HSE06 was run on the result. A gap lies between a cell's highest filled and lowest empty levels at Γ, so tail and defect states count. The formation energy is from the elements' crystals and O₂ and N₂ molecules, with no correction. The quench is many orders of magnitude faster than any real melt's, and the glass has no hydrogen or pores, so a deposited film may be denser or lighter. This composition may crystallise or unmix when it is really melted.", "check_against_measurements": {"summary": "This method's density was compared with 56 measurements on bulk silicate, aluminate and oxynitride glasses, of which 23 were new after the potential's last refit. It was 4% low on average and 11% low at worst, in the only glass with Ta, and a change between two glasses was off by 3.7% (root mean square). Only one glass had Ti, and every one with nitrogen also had Mg, Sr, Sc, Y or La. The number density is the same quantity over the known mean mass, so it has the same errors. No deposited film was compared, and nor was any gap, formation energy or coordination number.", "properties": {"density": {"bar": "met", "least_change_taken_as_resolved": "8%"}, "number density": {"bar": "met", "least_change_taken_as_resolved": "8%"}}}, "density_g_per_cm3": {"mean": 5.029, "standard_error": 0.008}, "atoms_per_nm3": {"mean": 66.181, "standard_error": 0.099}, "mean_coordination": {"mean": 5.827, "standard_error": 0.014}, "formation_energy_ev_per_atom": {"mean": -3.45, "standard_error": 0.002}, "r2scan_gap_ev": {"mean": 4.232, "standard_error": 0.081}, "hse06_gap_ev": {"mean": 5.307, "standard_error": 0.076}, "each_glass_density_g_per_cm3": [4.986, 4.992, 5.061, 5.063, 4.996, 5.02, 4.989, 5.032, 5.013, 5.055, 5.054, 5.102, 5.037, 5.015, 5.03, 5.02], "neighbours": {"Al": {"O": {"number": 4.078, "distance_angstrom": 1.778}}, "La": {"O": {"number": 7.068, "distance_angstrom": 2.561}}, "Si": {"O": {"number": 4.002, "distance_angstrom": 1.64}}}, "small_cells": {"asked": 6, "relaxed": 6, "with_hse06": 6, "whose_relaxation_ended_early": 0, "with_crystalline_order": 0}, "run_times": ["a learned potential's quench at 7 K/ps in LAMMPS, 4 melts to a run, 4 runs (397 to 402 atoms): 2,365 to 2,441 s each on 4 vCPUs (Intel Xeon).", "a learned potential's quench of 6 small cells in LAMMPS (83 atoms): 297 s on 4 vCPUs (AMD EPYC).", "r²SCAN relaxation, 6 runs (78 to 83 atoms): 31 to 94 s each on 16 vCPUs (AMD EPYC, Intel Xeon).", "r²SCAN single point, 6 runs (78 to 83 atoms): 7 to 15 s each on 16 vCPUs (AMD EPYC, Intel Xeon).", "HSE06 single point, 6 runs (78 to 83 atoms): 17 to 52 s each on 16 vCPUs (AMD EPYC, Intel Xeon)."]}